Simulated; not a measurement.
{"formula": "Tl3BSe3", "space_group": "P2_1/m", "property": "doping limits", "method": {"name": "r²SCAN+rVV10 supercells of the charged native defects, at one k-point, corrected for their size, and set against HSE06's band edges", "program": "VASP 6.6.1, with our DFT code for the band edges and the permittivity, and pydefect 0.10.1 for the correction", "known_error": "Where two crystals' limits differed by 0.75 eV or more, the one with the lower value had reached the higher measured carrier density in 26 of 26 p-type pairs, mostly against three oxides, and 36 of 47 n-type ones, and in wide gaps the limits can be too hopeful by 0.7 eV or more."}, "notes": ["A limit is the Fermi level at which the first of these native defects costs nothing, and says nothing of whether a dopant dissolves or is shallow.", "The remaining notes are on the crystal's structure and ground state.", "Without spin–orbit coupling, a narrow gap in r²SCAN+rVV10 of a compound of Sb, Te, Hg or Tl can be too wide as well as too narrow.", "With spin–orbit coupling a gap in r²SCAN+rVV10 is usually too narrow, so it needn't be nearer the real one than the gap without."], "structure": {"cell": {"a": 5.546, "b": 10.098, "c": 6.832, "beta": 97.01}, "sites": [["Tl", "2e", 0.1921, 0.25, 0.0201], ["Tl", "4f", 0.2679, 0.5571, 0.6672], ["B", "2e", 0.6071, 0.25, 0.7389], ["Se", "2e", 0.3106, 0.25, 0.5519], ["Se", "4f", 0.2456, 0.5822, 0.1669]], "relaxed_in": "r²SCAN+rVV10", "starting_structure": "a measured one from the Crystallography Open Database"}, "values": {"host_band_gap_eV": 1.23, "p_type_limit_above_valence_band_eV": null, "n_type_limit_below_conduction_band_eV": 0.39, "growth_for_these_limits": "the best for each doping"}, "ground_state": {"method": "r²SCAN+rVV10", "program": "our DFT code", "energy_above_hull_meV_per_atom": 0, "magnetic_order": "none"}, "notes_on_the_results": {"notes": ["The limits are from vacancies of Tl, B and Se; the vacancy of a whole BSe₃ ion; interstitial Tl, B and Se; the antisites Se on B, Se on Tl, B on Se and Tl on Se. Net charges are in brackets, with any spin. With its electrons paired, each is taken at its usual charges, or, if it has none, at growing charges of both signs, up to one that is too great for it, and beyond 4 only as far as its ions' full charges lead. Unpaired electrons are tried where one of those states has a level for them. A listed state needn't be the defect's stable one anywhere in the gap, and at a high charge may include carriers that the host traps beside it. No molecular ion was calculated as an interstitial. The supercell has 56 atoms, and its images lie 12.2 Å apart. There, at one mean-value k-point, away from Γ, VASP relaxed 70 defect structures with PBEsol, and then, with r²SCAN+rVV10, each defect's best at each charge that it held. A relaxation stops, often at its first step in the second functional, once it is predicted to gain under 4 meV more in the first or 8 meV in the second, and that gain is counted. One that runs out of steps may have up to 50 meV left. The size correction (after Kumagai and Oba) uses a static permittivity of 22 to 32 by axis.", "Aligned by the mean electrostatic potential, HSE06's valence-band top lies 0.10 eV below r²SCAN+rVV10's, and its conduction-band bottom 0.09 eV above r²SCAN+rVV10's, whose gap is 1.05 eV with the supercell's settings. These values leave out spin–orbit coupling, which narrows the ground state's gap by 0.14 eV. The chemical potentials are bounded by the crystal's competing phases, calculated in our DFT code with r²SCAN+rVV10 at 0 K. Any lower form of its own formula is ignored.", "p-type limit: not settled, since the whole cell rearranged around B on Se (5+), which might pin first. The structures that did settle put it at −0.42 eV or more, counted from the valence-band top into the gap. Only with the Fermi level at that value would Tl on Se (3+) cost nothing. This is with chemical potentials, counted from the elements at 0 K, of −0.59 eV for Tl, −0.44 eV for B and −0.15 eV for Se, in equilibrium with solid TlBSe₂ (structure by analogy) and solid TlSe from the Materials Project. The limit depends on how stable solid TlBSe₂ really is, for which only a predicted structure was used.", "In that growth, with the Fermi level at the valence-band top, the formation energies, in the order in which the donors would pin it, are 1.25 eV for Tl on Se (3+), 1.46 eV for the BSe₃ vacancy (3+), 1.00 eV for the Se vacancy (2+), 1.65 eV for interstitial Tl (3+), 1.24 eV for interstitial Tl (2+, spin 1/2), 0.87 eV for Se on B (+), 1.76 eV for Tl on Se (2+, spin 1/2), 2.69 eV for interstitial B (3+), 0.90 eV for Se on Tl (+), 0.91 eV for interstitial Tl (+), 3.03 eV for B on Se (3+), 2.75 eV for interstitial B (2+, spin 1/2), 3.30 eV for B on Se (2+, spin 1/2), 2.14 eV for Tl on Se (+) and 3.97 eV for B on Se (+). Where a defect costs more at a greater charge, by these energies it never takes that charge with the Fermi level in the gap. Tl on Se (3+) has 1 B at 3.19 Å, 7 Tl at 3.30 to 4.19 Å and 5 Se at 3.44 to 3.81 Å, where Se had 1 B at 1.96 Å, 6 Tl at 3.10 to 3.90 Å and 2 Se at 3.39 Å, and lies 0.6 Å off the site, and one B atom has moved 0.7 Å away from the defect's site.", "n-type limit: 0.39 eV, counted from the conduction-band bottom into the gap. With the Fermi level there, the B vacancy (3−) costs nothing. This is in the growth that favours n-type doping most, with chemical potentials, counted from the elements at 0 K, of −0.46 eV for Tl, −0.26 eV for B and −0.34 eV for Se, in equilibrium with solid Tl₅Se₃ from the Materials Project and solid Tl₄B₉Se₉ (structure by analogy). The limit depends on how stable solid Tl₄B₉Se₉ really is, for which only a predicted structure was used.", "In that growth, with the Fermi level at the conduction-band bottom, the formation energies, in the order in which the acceptors would pin it, are −1.16 eV for the B vacancy (3−), −0.22 eV for the Tl vacancy (−), 0.18 eV for interstitial Se (2−), 0.85 eV for interstitial Se (−, spin 1/2), 4.26 eV for B on Se (3−), 2.99 eV for the Se vacancy (2−), 4.08 eV for B on Se (2−, spin 1/2), 2.88 eV for Tl on Se (−) and 3.94 eV for B on Se (−). Where a defect costs more at a greater charge, by these energies it never takes that charge with the Fermi level in the gap. Around the B vacancy (3−), one Tl atom nearby moves 1.1 Å towards the site, and then has 5 Se at 3.07 to 3.62 Å and 2 Tl at 3.58 Å.", "Se on B (3+), Se on B (2+), Se on Tl (3+) and Se on Tl (2+) are left out, since each doesn't hold that charge here, and takes electrons from the valence band or from distant atoms. The Se vacancy (−), Tl on Se (3−) and Tl on Se (2−) are left out, since each doesn't hold that charge here, and gives electrons to the conduction band or to distant atoms. Whether a defect holds a charge was tested only in PBEsol or r²SCAN, so a state that is left out might be held with the Fermi level between r²SCAN's band edge and HSE06's. A hole or an electron in a wide orbital that is made of a band's own states is taken to move with that band's edge from r²SCAN to HSE06. The formation energies above include that change, which is 0.19 eV for interstitial Tl (3+), 0.10 eV for interstitial Tl (2+, spin 1/2), 0.18 eV for the Se vacancy (2−) and 0.18 eV for Tl on Se (−)."]}, "run_times": {"this_property": ["Our DFT code, r²SCAN single point (14 atoms, 24 k-points): 13 s on 4 vCPUs (AMD EPYC).", "Our DFT code, r²SCAN single point (14 atoms, 108 k-points): 11 s on 16 vCPUs (AMD EPYC).", "Our DFT code, r²SCAN single point with band energies, 3 runs (14 atoms, 24 k-points): from 10 s (bands at 57 k-points) to 13 s (bands at 78 k-points) on 16 vCPUs (AMD EPYC), summing to 33 s.", "Our DFT code, HSE06 single point with band energies (14 atoms, 40 k-points, bands at 5 k-points): 4.2 min on 16 vCPUs (AMD EPYC).", "Our DFT code, r²SCAN single point with band energies (14 atoms, 72 k-points, bands at 4 k-points): 17 s on 4 vCPUs (AMD EPYC).", "Our DFT code, r²SCAN DFPT Γ-point phonons, permittivity and Born charges with their ground state (14 atoms, 60 k-points, further k-points of its own for the field's response): 2.7 min on 16 vCPUs (AMD EPYC).", "pydefect, finite-size charge corrections, 94 runs: 1 to 4 s each on 4 vCPUs, summing to 3.8 min.", "Its runs, timed or not, include those on the perfect crystal, and any on an element, but not those behind its hull of competing phases."]}}